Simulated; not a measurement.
{"formula": "YbB4", "space_group": "P4/mbm", "property": "magnetic ground state among collinear orders", "method": {"name": "r²SCAN", "program": "dft", "known_error": "On compounds of Ce, Yb and the actinides in our tests, it told rightly whether a magnet has a net moment or is an antiferromagnet in 29 of 41, and gave moments to 30 of 43 that have no magnetic order."}, "notes": ["The moments are spins alone, and a site's is that within a sphere whose radius is about 0.4 of its atom's shortest bond.", "The values with spin–orbit coupling rest on a further run, with no atom moved and the spins started along c. All the others leave it out.", "r²SCAN binds trivalent Yb too weakly, by about 0.6 eV for each Yb atom beyond its usual error, and divalent YbCl₂ by 0.4, in our tests against measurement. It also puts Yb's filled 4f levels too high, which narrows the gap of a compound of divalent Yb or closes it."], "caution": "Some of these results are doubtful; see the notes after them.", "structure": {"cell": {"a": 7.084, "c": 4.006}, "sites": [["Yb", "4g", 0.1847, 0.6847, 0], ["B", "4e", 0, 0, 0.203], ["B", "4h", 0.4134, 0.9134, 0.5], ["B", "8j", 0.0372, 0.1762, 0.5]], "relaxed_in": "r²SCAN", "starting_structure": "a calculated one from the Materials Project"}, "values": {"magnetic_order": "antiferromagnetic", "kind_of_order_is_decided_in_this_method": false, "net_moment_μB_per_formula_unit": 0.0, "site_moments_μB": {"Yb": [0.26, -0.26]}, "with_spin_orbit": {"sizes_of_spin_moments_μB": {"Yb": 0.15}}, "without_it_on_the_same_k_points": {"sizes_of_spin_moments_μB": {"Yb": 0.26}}, "list_of_orders": [{"order": "the ground state's order (spins opposed in half of the Yb–Yb pairs at 3.66 Å, all at 3.70 Å, all at 4.01 Å and all at 5.18 Å)", "energy_meV_per_magnetic_atom": -1.7}, {"order": "spins opposed in all of the Yb–Yb pairs at 3.66 Å, none at 3.70 Å, all at 4.01 Å and none at 5.18 Å", "energy_meV_per_magnetic_atom": -1.1}, {"order": "spins opposed in half of the Yb–Yb pairs at 3.66 Å, all at 3.70 Å, none at 4.01 Å and none at 5.18 Å", "energy_meV_per_magnetic_atom": -0.2}, {"order": "parallel spins", "energy_meV_per_magnetic_atom": 0}]}, "measured": ["Measurements find no magnetic order, down to 0.34 K (quoted by Frontini et al., arXiv:2204.13748, 2022)."], "ground_state": {"method": "r²SCAN", "program": "dft", "energy_above_hull_meV_per_atom": 0}, "notes_on_the_results": {"notes": ["By their coarse meshes of k-points, the list's energies can be several meV off.", "The magnetic order is undecided, since the lowest states are too close to rank with confidence. The values are for one of them. Spins are opposed in half of the Yb–Yb pairs at 3.66 Å and in all at 3.70 Å. DFT often gives a metal weak moments that the real one lacks, so this one's may not be real.", "This is the lowest state found from 12 collinear starts. The list's distances and energies, per Yb, are from rougher runs with fewer k-points, on the structure relaxed from parallel spins. With the full k-points, and relaxed only where that promised a gain, this state lies 2.1 meV per Yb below parallel spins. Relaxing this order promised next to no gain, so its structure is the one to which the parallel start relaxed. The list leaves out further states, from +0.1 up.", "Spin–orbit coupling takes the ground state's density of states at the Fermi level from 0.47 to 0.77 per eV per atom. So large a change may come from a sharp peak, and is then unreliable."]}}